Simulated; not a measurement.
{"series": "on bare amorphous InGaZnO₄: a precursor of Si dissociates at its bond to NMe₂", "what_changes": "the rest of the precursor", "about": "These values are gathered from the members' own records, and the series may have further members that aren't given here. A pair of members is compared in the methods that have both. The methods disagree on it if two put it in opposite orders, each by more than any stated margin, and it's otherwise too close to tell if one is within that margin. Signs are counted likewise. A percentage is null where the mean size is within the margin. Agreement between methods doesn't show that they're right.", "quantities": [{"quantity": "the adsorption energy, in eV", "methods_and_checks": ["Plane-wave PAW DFT on slabs in VASP 6.6.1, with no zero-point terms. A learned potential proposed the structures, r²SCAN+rVV10 converged them, and any other method is a single point on those. This sort of step missed our check against measurements. Against 2 measured activation energies of water's and methanol's sticking on Si(001), with zero-point terms added, r²SCAN+rVV10 was off by 0.45 eV on average (123% of their mean size), and too low in each. On the same structures the error was 0.27 eV (74%) in HSE06-D3(BJ), 0.33 eV (92%) in rev-vdW-DF2, 0.15 eV (40%) in RPBE. An apparent activation energy of sticking is only a rough measure of the saddle's energy from the gas. No precursor was checked. These checks, and any counts of repeated searches, are from calculations in our DFT code, another code. On our DFT code's structures for 81 cases, VASP's barriers and energies differed from that code's by a mean 0.016 eV in r²SCAN+rVV10 (1.4% of their mean size), by 0.009 eV or less in HSE06-D3(BJ) and RPBE (under 1%), and by 0.031 eV in rev-vdW-DF2 (3%). In the 38 quickest of 64 cases that were repeated whole, r²SCAN+rVV10's values differed by a median 0.013 eV (1%). But three of those searches ended with another path or site, and had values up to fourfold, or 1.5 eV, apart. RPBE has no dispersion term, so can put a state that dispersion binds, as it does a large adsorbed molecule, far too high. The methods' agreement is therefore also counted without it."], "members": [{"member": "SiH(NMe₂)₃", "note": "Its own record lists a doubt. In its adsorbed state a bond of the surface's own has already changed. It lies at whichever site of one amorphous patch its own search chose, so a difference from another member can be that of their sites.", "r²SCAN+rVV10": -2.86, "HSE06-D3(BJ)": -2.81, "rev-vdW-DF2": -2.42, "RPBE": -0.45}, {"member": "SiMe₃(NMe₂)", "note": "Its own record lists a doubt. It lies at whichever site of one amorphous patch its own search chose, so a difference from another member can be that of their sites.", "r²SCAN+rVV10": -2.0, "HSE06-D3(BJ)": -1.99, "rev-vdW-DF2": -1.72, "RPBE": -0.22}], "agreement": {"margin": 0.03, "all methods but RPBE": {"on_each_member's_sign": {"agree": 2, "disagree": 0}, "on_each_pair's_order": {"agree": 1, "disagree": 0}}, "all methods": {"on_each_member's_sign": {"agree": 2, "disagree": 0}, "on_each_pair's_order": {"agree": 1, "disagree": 0}}, "HSE06-D3(BJ) against r²SCAN+rVV10": {"on_each_member's_sign": {"agree": 2, "disagree": 0}, "on_each_pair's_order": {"agree": 1, "disagree": 0}, "mean_difference": 0.03, "mean_absolute_difference_as_percent_of_the_mean_size": 1.2, "mean_absolute_difference_in_changes_between_members_as_percent_of_their_mean_size": 4.7}, "rev-vdW-DF2 against r²SCAN+rVV10": {"on_each_member's_sign": {"agree": 2, "disagree": 0}, "on_each_pair's_order": {"agree": 1, "disagree": 0}, "mean_difference": 0.36, "mean_absolute_difference_as_percent_of_the_mean_size": 14.8, "mean_absolute_difference_in_changes_between_members_as_percent_of_their_mean_size": 18.6}, "RPBE against r²SCAN+rVV10": {"on_each_member's_sign": {"agree": 2, "disagree": 0}, "on_each_pair's_order": {"agree": 1, "disagree": 0}, "mean_difference": 2.09, "mean_absolute_difference_as_percent_of_the_mean_size": 86.2, "mean_absolute_difference_in_changes_between_members_as_percent_of_their_mean_size": 73.3}}}, {"quantity": "the reaction energy, in eV", "methods_and_checks": ["Plane-wave PAW DFT on slabs in VASP 6.6.1, with no zero-point terms. A learned potential proposed the structures, r²SCAN+rVV10 converged them, and any other method is a single point on those. This sort of step missed our check against measurements. Against 2 measured activation energies of water's and methanol's sticking on Si(001), with zero-point terms added, r²SCAN+rVV10 was off by 0.45 eV on average (123% of their mean size), and too low in each. On the same structures the error was 0.27 eV (74%) in HSE06-D3(BJ), 0.33 eV (92%) in rev-vdW-DF2, 0.15 eV (40%) in RPBE. An apparent activation energy of sticking is only a rough measure of the saddle's energy from the gas. No precursor was checked. These checks, and any counts of repeated searches, are from calculations in our DFT code, another code. On our DFT code's structures for 81 cases, VASP's barriers and energies differed from that code's by a mean 0.016 eV in r²SCAN+rVV10 (1.4% of their mean size), by 0.009 eV or less in HSE06-D3(BJ) and RPBE (under 1%), and by 0.031 eV in rev-vdW-DF2 (3%). In the 38 quickest of 64 cases that were repeated whole, r²SCAN+rVV10's values differed by a median 0.013 eV (1%). But three of those searches ended with another path or site, and had values up to fourfold, or 1.5 eV, apart. RPBE has no dispersion term, so can put a state that dispersion binds, as it does a large adsorbed molecule, far too high. The methods' agreement is therefore also counted without it."], "members": [{"member": "SiH(NMe₂)₃", "note": "Its own record lists a doubt. It lies at whichever site of one amorphous patch its own search chose, so a difference from another member can be that of their sites.", "r²SCAN+rVV10": -3.7, "HSE06-D3(BJ)": -3.58, "rev-vdW-DF2": -3.23, "RPBE": -1.32}, {"member": "SiMe₃(NMe₂)", "note": "Its own record lists a doubt. It lies at whichever site of one amorphous patch its own search chose, so a difference from another member can be that of their sites.", "r²SCAN+rVV10": -2.77, "HSE06-D3(BJ)": -2.79, "rev-vdW-DF2": -2.34, "RPBE": -0.65}], "agreement": {"margin": 0.03, "all methods but RPBE": {"on_each_member's_sign": {"agree": 2, "disagree": 0}, "on_each_pair's_order": {"agree": 1, "disagree": 0}}, "all methods": {"on_each_member's_sign": {"agree": 2, "disagree": 0}, "on_each_pair's_order": {"agree": 1, "disagree": 0}}, "HSE06-D3(BJ) against r²SCAN+rVV10": {"on_each_member's_sign": {"agree": 2, "disagree": 0}, "on_each_pair's_order": {"agree": 1, "disagree": 0}, "mean_difference": 0.05, "mean_absolute_difference_as_percent_of_the_mean_size": 2.2, "mean_absolute_difference_in_changes_between_members_as_percent_of_their_mean_size": 15.1}, "rev-vdW-DF2 against r²SCAN+rVV10": {"on_each_member's_sign": {"agree": 2, "disagree": 0}, "on_each_pair's_order": {"agree": 1, "disagree": 0}, "mean_difference": 0.45, "mean_absolute_difference_as_percent_of_the_mean_size": 13.9, "mean_absolute_difference_in_changes_between_members_as_percent_of_their_mean_size": 4.3}, "RPBE against r²SCAN+rVV10": {"on_each_member's_sign": {"agree": 2, "disagree": 0}, "on_each_pair's_order": {"agree": 1, "disagree": 0}, "mean_difference": 2.25, "mean_absolute_difference_as_percent_of_the_mean_size": 69.6, "mean_absolute_difference_in_changes_between_members_as_percent_of_their_mean_size": 28.0}}}]}